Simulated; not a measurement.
{"material": "amorphous Al₁O₀.₃₃N₀.₇₈ on monolayer MoS₂", "family": "amorphous insulators on monolayer channels", "design": {"channel": "MoS2", "host": "Al", "guest": null, "share": 0.3, "nitrogen": 0.7}, "what": "one periodic stack of amorphous Al₁O₀.₃₃N₀.₇₈ and monolayer MoS₂, with two interfaces", "formula": "Al72Mo12H8N58O25S24", "method": "A stack is periodic, with one perfect trigonal prismatic sheet of 12 formula units between the two faces of a film of the insulator. The film was melted and quenched alone by the learned potential PET-MAD, with every mass set to 25 u, and four hydrogens on each face, which extra anions balance (two H₂O in an oxide). Restraints kept it within 21 Å, the anions apart, and each hydrogen on an anion near its face. That potential, with D3's dispersion, laid the sheet on the film and set the stack's height. Then r²SCAN+rVV10 relaxed its atoms for up to about eight steps at Γ, and r²SCAN at one other k-point lined up the sheet and the film's middle by the potentials at their atoms. The insulator's edges are medians over 6 cells of the glass alone, which PET-MAD quenched and r²SCAN relaxed. They are from PBE0 with 1/ε∞ of exact exchange, in one snapshot of PET-MAD's zero-point and 300 K vibrations. The sheet is cut from the 2H crystal, as r²SCAN+rVV10 relaxes that. Its edges are the free sheet's in HSE06, each moved as spin–orbit coupling moves r²SCAN's. The code is our DFT code, but for the crystal, the spin–orbit shifts and the glass's ε∞, which are VASP's.", "check_against_measurements": {"summary": "This method failed its check, against 20 barriers for holes by photoemission on MoS₂ and WS₂ of one or more layers. A change of insulator was 1.31 eV off (root mean square), where 0.5 was allowed and predicting no change gives 1.28. The values were 1.0 eV off, and the worst, one each of TiO₂ and ZnO, 2.5 eV. Three changes of channel on silica were 0.95 eV off, against 0.57. Six conduction edges by internal photoemission were from 0.4 eV too low to 1.4 eV too high. These figures are from before hydrogen was tethered to the anions in the melt. The channel's gap, which the barrier for electrons subtracts, is unchecked, as are the density, the permittivity and the bonds.", "properties": {}}, "caveats": ["The barriers rest on the dipoles of the film's faces, which the potential and the assumed amount of hydrogen set, and the standard errors leave that out. The potential feels no long-range field, and nothing keeps a film unpolarised. So a stack's barriers are for the film's middle, between faces whose own can differ by 2 eV. An insulator that is grown on a sheet may meet it quite differently, and its screening of the sheet's gap isn't included.", "A stack has a gap if r²SCAN gives it over 0.3 eV at its one k-point. The others are averaged in, and the mean is unsound if they are the majority.", "By our own rule, a cell is partly crystallised if its cations' strongest Bragg peak is over half a perfect crystal's. Glassy ones have 0.15 to 0.4 of it, and some lie between.", "The hybrid's gaps of these glasses can miss those of real films by about 2 eV either way. Silica's is 9.9 eV against a measured 8.9 (Afanas'ev and Stesmans, 2000).", "The quick quench leaves defects in some films, such as molecules of water, or silicon with under four anions."], "this_stack": {"electron_barrier_ev": 1.473, "hole_barrier_ev": 0.804, "r2scan_gap_at_one_k_point_ev": 0.775}, "mean_of_all_stacks": {"electron_barrier_ev": 1.55, "hole_barrier_ev": 0.725, "percent_with_a_gap": 93.75}, "partly_crystallised": false, "strongest_bragg_peak_of_the_cations": 0.206, "closest_pair_across_without_hydrogen": {"atoms": "S–N", "angstrom": 3.13}, "hydrogens_on_no_anion": 0, "oxygens_with_two_or_more_hydrogens": 0, "quench_ps": 14.4, "structure_from_learned_potential": {"lattice_angstrom": [[11.0, 0.0, 0.0], [-5.5, 9.526, 0.0], [0.0, 0.0, 26.251]], "sites_fractional": [["Mo", 0.1646, 0.7011, 0.0545], ["S", 0.8298, 0.3671, 0.9962], ["S", 0.8317, 0.3696, 0.115], ["Mo", 0.3311, 0.0347, 0.0553], ["S", 0.997, 0.7006, 0.9949], ["S", 0.9983, 0.7044, 0.1123], ["Mo", 0.1638, 0.2026, 0.055], ["S", 0.8285, 0.8677, 0.9957], ["S", 0.8328, 0.8692, 0.1144], ["Mo", 0.3298, 0.5352, 0.0567], ["S", 0.997, 0.2018, 0.9958], ["S", 0.9975, 0.2019, 0.1147], ["Mo", 0.4979, 0.8694, 0.0562], ["S", 0.1643, 0.5334, 0.9961], ["S", 0.1625, 0.5353, 0.1151], ["Mo", 0.4977, 0.3682, 0.0568], ["S", 0.1657, 0.0366, 0.9953], ["S", 0.1625, 0.0363, 0.1128], ["Mo", 0.6646, 0.7018, 0.0562], ["S", 0.3328, 0.3708, 0.9982], ["S", 0.3294, 0.368, 0.1155], ["Mo", 0.8312, 0.0349, 0.0554], ["S", 0.497, 0.7034, 0.9986], ["S", 0.4974, 0.7023, 0.1161], ["Mo", 0.6641, 0.202, 0.0562], ["S", 0.3325, 0.869, 0.9959], ["S", 0.3303, 0.8666, 0.114], ["Mo", 0.8305, 0.5345, 0.0551], ["S", 0.4982, 0.2028, 0.9969], ["S", 0.4962, 0.1999, 0.1159], ["Mo", 0.997, 0.8691, 0.0537], ["S", 0.6632, 0.5347, 0.9971], ["S", 0.6656, 0.5357, 0.1154], ["Mo", 0.9971, 0.3681, 0.0554], ["S", 0.6642, 0.0358, 0.9967], ["S", 0.6656, 0.0357, 0.1153], ["N", 0.668, 0.7604, 0.5605], ["Al", 0.9419, 0.3587, 0.6726], ["N", 0.1224, 0.8142, 0.3258], ["Al", 0.7082, 0.8281, 0.3934], ["Al", 0.7105, 0.3974, 0.6146], ["Al", 0.4449, 0.413, 0.6452], ["O", 0.643, 0.8008, 0.7097], ["Al", 0.6475, 0.5523, 0.8596], ["N", 0.1992, 0.8245, 0.4898], ["Al", 0.594, 0.4238, 0.5047], ["N", 0.6252, 0.2362, 0.6555], ["Al", 0.4801, 0.4249, 0.3926], ["N", 0.5187, 0.5932, 0.8889], ["Al", 0.5412, 0.5875, 0.5753], ["Al", 0.2449, 0.0015, 0.4582], ["O", 0.6632, 0.325, 0.7687], ["Al", 0.2805, 0.2402, 0.7444], ["N", 0.6104, 0.6243, 0.3863], ["N", 0.6286, 0.1061, 0.4592], ["Al", 0.8493, 0.1275, 0.2604], ["N", 0.4338, 0.077, 0.2925], ["O", 0.8828, 0.4099, 0.8475], ["N", 0.23, 0.9289, 0.2144], ["O", 0.9932, 0.0525, 0.8465], ["Al", 0.7105, 0.228, 0.7242], ["O", 0.3862, 0.6344, 0.8155], ["N", 0.3546, 0.7186, 0.7018], ["Al", 0.6139, 0.5727, 0.313], ["N", 0.5907, 0.3792, 0.4353], ["Al", 0.0287, 0.9471, 0.707], ["Al", 0.2271, 0.1708, 0.3954], ["Al", 0.8415, 0.9093, 0.823], ["N", 0.1462, 0.1338, 0.6981], ["Al", 0.7459, 0.8407, 0.2832], ["N", 0.9567, 0.9034, 0.5258], ["N", 0.3856, 0.8836, 0.785], ["N", 0.1874, 0.1292, 0.3279], ["N", 0.3713, 0.9945, 0.6703], ["Al", 0.5594, 0.9114, 0.4513], ["N", 0.3005, 0.3575, 0.4209], ["N", 0.321, 0.7533, 0.2858], ["Al", 0.8536, 0.504, 0.5044], ["Al", 0.7747, 0.7932, 0.5068], ["Al", 0.5654, 0.1997, 0.4152], ["N", 0.9, 0.492, 0.6443], ["N", 0.7191, 0.3706, 0.2591], ["Al", 0.0574, 0.3557, 0.3077], ["N", 0.4956, 0.38, 0.3251], ["O", 0.6197, 0.3797, 0.8763], ["Al", 0.0628, 0.8183, 0.537], ["N", 0.9071, 0.3319, 0.7411], ["N", 0.1501, 0.9343, 0.5921], ["Al", 0.3488, 0.1011, 0.2337], ["Al", 0.8004, 0.0869, 0.48], ["Al", 0.9557, 0.4728, 0.7896], ["N", 0.6993, 0.3582, 0.5389], ["Al", 0.985, 0.9572, 0.5987], ["N", 0.0122, 0.4907, 0.3285], ["O", 0.8553, 0.5936, 0.3758], ["Al", 0.2713, 0.5108, 0.4208], ["O", 0.7806, 0.683, 0.285], ["Al", 0.4508, 0.2788, 0.8405], ["N", 0.58, 0.9127, 0.6301], ["Al", 0.333, 0.8453, 0.5451], ["Al", 0.0563, 0.0736, 0.4922], ["O", 0.7341, 0.5887, 0.707], ["N", 0.8562, 0.8771, 0.3493], ["Al", 0.9081, 0.1952, 0.5805], ["N", 0.5749, 0.1249, 0.8442], ["Al", 0.5873, 0.9942, 0.8011], ["Al", 0.78, 0.7702, 0.7084], ["Al", 0.5294, 0.0496, 0.6271], ["Al", 0.991, 0.0498, 0.3226], ["Al", 0.319, 0.3267, 0.4915], ["N", 0.6687, 0.995, 0.2836], ["O", 0.3695, 0.2383, 0.6151], ["Al", 0.0661, 0.2067, 0.6574], ["N", 0.4615, 0.4628, 0.5229], ["O", 0.1372, 0.5455, 0.7764], ["N", 0.7274, 0.8944, 0.46], ["N", 0.9914, 0.1995, 0.4836], ["O", 0.1227, 0.8338, 0.8266], ["O", 0.4715, 0.835, 0.5123], ["O", 0.6093, 0.9248, 0.3818], ["Al", 0.3049, 0.6923, 0.7711], ["N", 0.4462, 0.3362, 0.7066], ["N", 0.2107, 0.331, 0.7854], ["O", 0.6128, 0.4887, 0.6117], ["Al", 0.6221, 0.894, 0.5636], ["N", 0.9075, 0.9952, 0.2528], ["N", 0.0568, 0.797, 0.6895], ["Al", 0.1063, 0.3836, 0.747], ["Al", 0.2818, 0.9609, 0.8061], ["N", 0.6345, 0.0383, 0.7305], ["N", 0.2586, 0.66, 0.3993], ["O", 0.7673, 0.6144, 0.4846], ["O", 0.5517, 0.6807, 0.2829], ["Al", 0.1615, 0.1767, 0.8335], ["Al", 0.7305, 0.0983, 0.3483], ["N", 0.4471, 0.0459, 0.5617], ["N", 0.3591, 0.0924, 0.4022], ["O", 0.9912, 0.389, 0.5596], ["Al", 0.438, 0.9157, 0.7167], ["N", 0.5278, 0.4658, 0.8037], ["Al", 0.0281, 0.3779, 0.4928], ["N", 0.1326, 0.4069, 0.6727], ["Al", 0.707, 0.3096, 0.8396], ["Al", 0.1668, 0.7756, 0.2541], ["O", 0.099, 0.0252, 0.431], ["N", 0.6708, 0.9025, 0.8302], ["Al", 0.923, 0.7481, 0.3323], ["N", 0.22, 0.7035, 0.6015], ["Al", 0.9563, 0.7543, 0.8021], ["Al", 0.5108, 0.7417, 0.6659], ["N", 0.7417, 0.0868, 0.5468], ["N", 0.0215, 0.6168, 0.2303], ["N", 0.4243, 0.5693, 0.6303], ["Al", 0.9168, 0.62, 0.6984], ["Al", 0.2641, 0.584, 0.6495], ["Al", 0.8783, 0.4363, 0.3797], ["N", 0.3037, 0.1368, 0.799], ["N", 0.9259, 0.1745, 0.3335], ["Al", 0.1738, 0.6731, 0.3411], ["N", 0.8789, 0.9142, 0.6584], ["O", 0.0452, 0.1464, 0.5896], ["N", 0.8764, 0.1777, 0.6504], ["N", 0.3098, 0.3009, 0.8748], ["Al", 0.3662, 0.4625, 0.8293], ["N", 0.2521, 0.4326, 0.3003], ["Al", 0.7248, 0.5694, 0.4191], ["Al", 0.2701, 0.0081, 0.3367], ["O", 0.9507, 0.3098, 0.2474], ["O", 0.9668, 0.6324, 0.5473], ["O", 0.2038, 0.5146, 0.4824], ["N", 0.2552, 0.1425, 0.5072], ["O", 0.3437, 0.2522, 0.2326], ["N", 0.9557, 0.4809, 0.4528], ["Al", 0.0336, 0.5591, 0.5924], ["O", 0.9214, 0.6009, 0.7668], ["Al", 0.9102, 0.4508, 0.2603], ["Al", 0.3144, 0.3034, 0.2918], ["N", 0.9026, 0.861, 0.7621], ["Al", 0.6222, 0.1574, 0.5274], ["Al", 0.1534, 0.6491, 0.4558], ["Al", 0.3072, 0.1008, 0.5703], ["Al", 0.1983, 0.85, 0.6449], ["Al", 0.5386, 0.7386, 0.8513], ["Al", 0.4804, 0.9354, 0.2857], ["N", 0.6998, 0.2541, 0.3618], ["Al", 0.603, 0.4426, 0.7461], ["Al", 0.3676, 0.6151, 0.2839], ["Al", 0.433, 0.1854, 0.671], ["Al", 0.7437, 0.9921, 0.6765], ["Al", 0.5901, 0.273, 0.3072], ["N", 0.8193, 0.7213, 0.8528], ["H", 0.9869, 0.6321, 0.1964], ["H", 0.1698, 0.9091, 0.183], ["H", 0.9622, 0.9848, 0.2237], ["H", 0.6897, 0.4148, 0.2313], ["H", 0.5695, 0.0903, 0.8807], ["H", 0.8661, 0.7446, 0.8878], ["H", 0.3141, 0.3176, 0.9127], ["H", 0.4955, 0.5825, 0.9263]]}, "structure_after_r2scan": {"lattice_angstrom": [[11.0, 0.0, 0.0], [-5.5, 9.526, 0.0], [0.0, 0.0, 26.251]], "sites_fractional": [["Mo", 0.2028, 0.7536, 0.0544], ["S", 0.8684, 0.4192, 0.9952], ["S", 0.8685, 0.4201, 0.1146], ["Mo", 0.3685, 0.0867, 0.055], ["S", 0.0353, 0.7529, 0.9946], ["S", 0.0349, 0.7535, 0.1127], ["Mo", 0.2014, 0.2537, 0.0553], ["S", 0.8679, 0.9202, 0.9947], ["S", 0.8696, 0.9204, 0.1139], ["Mo", 0.3688, 0.5879, 0.0556], ["S", 0.0358, 0.2543, 0.9953], ["S", 0.0349, 0.2535, 0.1147], ["Mo", 0.5367, 0.9216, 0.0549], ["S", 0.2025, 0.5864, 0.9954], ["S", 0.2018, 0.5878, 0.1148], ["Mo", 0.5353, 0.4198, 0.0559], ["S", 0.2025, 0.088, 0.995], ["S", 0.2009, 0.087, 0.1138], ["Mo", 0.7024, 0.7535, 0.0549], ["S", 0.3686, 0.4205, 0.9972], ["S", 0.3682, 0.4206, 0.1153], ["Mo", 0.8692, 0.0874, 0.0547], ["S", 0.5357, 0.7553, 0.9961], ["S", 0.5366, 0.7549, 0.1149], ["Mo", 0.702, 0.2536, 0.0552], ["S", 0.3698, 0.9211, 0.995], ["S", 0.3701, 0.9199, 0.1138], ["Mo", 0.8682, 0.5859, 0.0545], ["S", 0.535, 0.2537, 0.9959], ["S", 0.5346, 0.2521, 0.1152], ["Mo", 0.0352, 0.9205, 0.0539], ["S", 0.7011, 0.5856, 0.9955], ["S", 0.7029, 0.5873, 0.1148], ["Mo", 0.0354, 0.4204, 0.0552], ["S", 0.7027, 0.0882, 0.9952], ["S", 0.7033, 0.0875, 0.1148], ["N", 0.6601, 0.7488, 0.5604], ["Al", 0.9336, 0.3466, 0.673], ["N", 0.1123, 0.8021, 0.325], ["Al", 0.6987, 0.815, 0.3931], ["Al", 0.7019, 0.3859, 0.6153], ["Al", 0.4361, 0.4015, 0.6457], ["O", 0.6345, 0.7891, 0.7097], ["Al", 0.6397, 0.5423, 0.8605], ["N", 0.1928, 0.8135, 0.4893], ["Al", 0.5871, 0.4124, 0.5052], ["N", 0.6164, 0.2248, 0.6564], ["Al", 0.4721, 0.4113, 0.3929], ["N", 0.5118, 0.5849, 0.8902], ["Al", 0.533, 0.576, 0.5754], ["Al", 0.2389, 0.9908, 0.4585], ["O", 0.6544, 0.3142, 0.7699], ["Al", 0.2716, 0.2284, 0.7453], ["N", 0.6015, 0.611, 0.3861], ["N", 0.6213, 0.0947, 0.4591], ["Al", 0.8396, 0.116, 0.2602], ["N", 0.4231, 0.0648, 0.2922], ["O", 0.8745, 0.3958, 0.848], ["N", 0.2154, 0.9196, 0.2139], ["O", 0.9856, 0.0416, 0.8486], ["Al", 0.7007, 0.2166, 0.7252], ["O", 0.3765, 0.6234, 0.8166], ["N", 0.3468, 0.7073, 0.7023], ["Al", 0.6053, 0.5606, 0.3134], ["N", 0.5833, 0.3671, 0.4354], ["Al", 0.0208, 0.9348, 0.7075], ["Al", 0.2175, 0.1584, 0.3955], ["Al", 0.8349, 0.8988, 0.8242], ["N", 0.1394, 0.1216, 0.6985], ["Al", 0.7373, 0.8274, 0.2828], ["N", 0.9492, 0.8908, 0.5257], ["N", 0.3776, 0.8726, 0.7858], ["N", 0.1785, 0.1177, 0.3275], ["N", 0.3632, 0.983, 0.6709], ["Al", 0.553, 0.9008, 0.4515], ["N", 0.2926, 0.3451, 0.4209], ["N", 0.3107, 0.7419, 0.2842], ["Al", 0.8463, 0.4902, 0.5044], ["Al", 0.7668, 0.7811, 0.5069], ["Al", 0.5579, 0.1879, 0.4153], ["N", 0.8923, 0.4804, 0.6442], ["N", 0.7086, 0.3563, 0.2578], ["Al", 0.0476, 0.3445, 0.3067], ["N", 0.4872, 0.3681, 0.325], ["O", 0.611, 0.3692, 0.8769], ["Al", 0.0559, 0.806, 0.537], ["N", 0.8979, 0.3211, 0.7412], ["N", 0.1423, 0.9216, 0.5921], ["Al", 0.3344, 0.0897, 0.235], ["Al", 0.7947, 0.075, 0.4795], ["Al", 0.9467, 0.4611, 0.7901], ["N", 0.6919, 0.3455, 0.5391], ["Al", 0.9778, 0.9456, 0.5992], ["N", 0.0015, 0.4791, 0.3269], ["O", 0.847, 0.5823, 0.376], ["Al", 0.265, 0.4998, 0.4206], ["O", 0.7714, 0.6699, 0.2847], ["Al", 0.4417, 0.2709, 0.8416], ["N", 0.5726, 0.9018, 0.6299], ["Al", 0.3262, 0.8334, 0.5456], ["Al", 0.0489, 0.0608, 0.4923], ["O", 0.7262, 0.5773, 0.7074], ["N", 0.8467, 0.8649, 0.3486], ["Al", 0.9001, 0.1832, 0.5814], ["N", 0.5686, 0.1126, 0.8449], ["Al", 0.5802, 0.9823, 0.8015], ["Al", 0.7718, 0.7593, 0.7091], ["Al", 0.521, 0.0383, 0.628], ["Al", 0.9818, 0.0382, 0.3224], ["Al", 0.3118, 0.3146, 0.4918], ["N", 0.6588, 0.9848, 0.2828], ["O", 0.3619, 0.2266, 0.6156], ["Al", 0.0579, 0.194, 0.6581], ["N", 0.4549, 0.4538, 0.5215], ["O", 0.1281, 0.534, 0.7766], ["N", 0.7199, 0.8823, 0.4595], ["N", 0.9861, 0.1881, 0.4808], ["O", 0.1156, 0.8246, 0.8276], ["O", 0.4656, 0.8254, 0.5121], ["O", 0.6004, 0.9128, 0.3816], ["Al", 0.2962, 0.6811, 0.7717], ["N", 0.4379, 0.3257, 0.7075], ["N", 0.2015, 0.3195, 0.7862], ["O", 0.6035, 0.4764, 0.6114], ["Al", 0.6155, 0.883, 0.5638], ["N", 0.8978, 0.9834, 0.2525], ["N", 0.0493, 0.7843, 0.6904], ["Al", 0.098, 0.3725, 0.7474], ["Al", 0.2751, 0.9516, 0.8072], ["N", 0.6267, 0.0269, 0.7307], ["N", 0.2476, 0.6459, 0.398], ["O", 0.7593, 0.6017, 0.4847], ["O", 0.5432, 0.6699, 0.2836], ["Al", 0.1532, 0.1665, 0.8349], ["Al", 0.7209, 0.0859, 0.348], ["N", 0.4397, 0.0342, 0.5619], ["N", 0.3513, 0.0818, 0.4018], ["O", 0.9836, 0.3763, 0.5589], ["Al", 0.43, 0.9043, 0.7176], ["N", 0.5195, 0.4574, 0.8047], ["Al", 0.021, 0.3654, 0.4923], ["N", 0.1243, 0.3942, 0.6733], ["Al", 0.6979, 0.2978, 0.8404], ["Al", 0.1555, 0.7645, 0.253], ["O", 0.0917, 0.0115, 0.4311], ["N", 0.6638, 0.8912, 0.8307], ["Al", 0.9132, 0.735, 0.332], ["N", 0.2121, 0.6916, 0.6017], ["Al", 0.9493, 0.7442, 0.8027], ["Al", 0.5024, 0.7307, 0.666], ["N", 0.7369, 0.0748, 0.5461], ["N", 0.0103, 0.6058, 0.2284], ["N", 0.4156, 0.5575, 0.6305], ["Al", 0.9082, 0.6073, 0.6993], ["Al", 0.2558, 0.5722, 0.6505], ["Al", 0.8695, 0.4238, 0.3792], ["N", 0.2965, 0.1276, 0.8006], ["N", 0.916, 0.1629, 0.3321], ["Al", 0.1633, 0.6605, 0.3401], ["N", 0.8716, 0.903, 0.6587], ["O", 0.0369, 0.1346, 0.5894], ["N", 0.8686, 0.1658, 0.6507], ["N", 0.3008, 0.2923, 0.8764], ["Al", 0.3561, 0.4521, 0.83], ["N", 0.2423, 0.4217, 0.2994], ["Al", 0.7162, 0.557, 0.4195], ["Al", 0.2605, 0.9957, 0.337], ["O", 0.9414, 0.2979, 0.2465], ["O", 0.961, 0.6198, 0.5464], ["O", 0.1958, 0.5041, 0.4818], ["N", 0.2484, 0.1306, 0.5073], ["O", 0.3364, 0.2436, 0.2325], ["N", 0.9471, 0.4671, 0.4519], ["Al", 0.026, 0.5468, 0.5923], ["O", 0.9124, 0.5895, 0.7679], ["Al", 0.9002, 0.439, 0.2589], ["Al", 0.3061, 0.2938, 0.2919], ["N", 0.8945, 0.8503, 0.7627], ["Al", 0.6152, 0.1449, 0.5278], ["Al", 0.1453, 0.6371, 0.4555], ["Al", 0.2994, 0.0889, 0.5711], ["Al", 0.1899, 0.8382, 0.6457], ["Al", 0.5311, 0.7277, 0.8512], ["Al", 0.4708, 0.9238, 0.2849], ["N", 0.6909, 0.2421, 0.3613], ["Al", 0.5943, 0.4324, 0.7472], ["Al", 0.3589, 0.6045, 0.2843], ["Al", 0.424, 0.1738, 0.6722], ["Al", 0.7362, 0.9804, 0.6769], ["Al", 0.5809, 0.2607, 0.3068], ["N", 0.8122, 0.7113, 0.8535], ["H", 0.9719, 0.623, 0.1957], ["H", 0.151, 0.9034, 0.184], ["H", 0.9527, 0.9746, 0.2231], ["H", 0.677, 0.3973, 0.2294], ["H", 0.5661, 0.0777, 0.8812], ["H", 0.8595, 0.7338, 0.8885], ["H", 0.3059, 0.3134, 0.9139], ["H", 0.4909, 0.579, 0.9277]]}, "definitions": "The barrier for holes is the channel's valence edge less the insulator's, and that for electrons is the insulator's conduction edge less the channel's. By our own rule, the glass's valence edge passes over one filled level for every 20 anions, which in oxides usually puts it 0.2 to 0.7 eV under the highest, and with nitrogen can put it further. Its conduction edge passes over up to as many empty levels that are spread over fewer than ten atoms.", "run_times": ["r²SCAN and HSE06 on the channel in our DFT code, 2 runs (3 to 12 atoms): 8 to 30 s each on 16 vCPUs (AMD EPYC, Intel Xeon).", "melt, quench and vibrations of the glass with PET-MAD, 6 runs (135 atoms): 2,981 to 3,969 s each on 4 vCPUs (AMD EPYC).", "r²SCAN relaxation of the glass in our DFT code, 6 runs (135 atoms): 101 to 313 s each on 16 vCPUs (AMD EPYC, Intel Xeon).", "levels of the glass in our DFT code, once with HSE06 and twice with dielectric-dependent PBE0, 6 runs (135 atoms): 125 to 267 s each on 16 vCPUs (AMD EPYC).", "melt and quench of the film with PET-MAD, 16 runs (163 atoms): 945 to 3,179 s each on 4 vCPUs (AMD EPYC, Intel Xeon).", "relaxation of the sheet on the film with PET-MAD and D3, 16 runs (199 atoms): 350 to 1,351 s each on 4 vCPUs (AMD EPYC, Intel Xeon).", "r²SCAN+rVV10 relaxation of the stack in our DFT code, 16 runs (199 atoms): 61 to 206 s each on 16 vCPUs (AMD EPYC, Intel Xeon)."]}